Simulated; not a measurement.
{"formula": "CsLaTeS", "space_group": "R3m", "property": "effective masses", "method": {"name": "r²SCAN+rVV10 without spin–orbit coupling or phonons, as the bare bands' conductivity masses, averaged over each edge's carriers at 300 K", "program": "The DFT code and BoltzTraP2 26.3.1", "known_error": "In our tests against HSE06 with spin–orbit coupling, r²SCAN's mean masses were 8% off for the electrons of 12 semiconductors and 13% off for the holes of nine, which were mostly too light."}, "notes": ["A carrier's mass is the harmonic mean over directions.", "The distance to the next band is the least at one k-point, among the states within 0.1 eV of the edge.", "Spin–orbit coupling on its heavy atoms can change the masses markedly.", "Spin–orbit coupling splits a degenerate valence top, and can make the holes' density-of-states mass lighter.", "Coordinates of k are in the reciprocal axes of the conventional cell.", "The remaining notes are on the crystal's structure and ground state.", "The gap in r²SCAN+rVV10 is typically 20 to 30% too narrow, by our tests.", "With spin–orbit coupling a gap in r²SCAN+rVV10 is usually too narrow, so it needn't be nearer the real one than the gap without."], "structure": {"cell": {"a": 4.496, "c": 25.455}, "sites": [["Cs", "3a", 0, 0, 0], ["La", "3a", 0, 0, 0.4862], ["Te", "3a", 0, 0, 0.2277], ["S", "3a", 0, 0, 0.7651]], "relaxed_in": "r²SCAN+rVV10", "starting_structure": "a calculated one from the Open Quantum Materials Database"}, "values": {"electron_mass_mₑ": 0.59, "electron_masses_by_direction_mₑ": {"in the ab plane": 0.56, "along c": 0.66}, "electron_density_of_states_mass_mₑ": 1.5, "effective_density_of_conduction_states_at_300_K_per_cm3": 4.4e+19, "conduction_bottom_at": "zone-boundary point k = (0, 0.5, 1)", "distance_to_the_next_conduction_band_eV": 1.12, "hole_mass_mₑ": 1.1, "hole_masses_by_direction_mₑ": {"in the ab plane": 0.76, "along c": 5.6}, "hole_density_of_states_mass_mₑ": 2.1, "effective_density_of_valence_states_at_300_K_per_cm3": 7.6e+19, "valence_top_at": "Γ", "distance_to_the_next_valence_band_eV": 0.0}, "ground_state": {"method": "r²SCAN+rVV10", "program": "dft", "energy_above_hull_meV_per_atom": 27, "magnetic_order": "none"}, "notes_on_the_results": {"notes": ["Two bands meet at the valence top, to within 5 meV."]}, "run_times": {"this_property": ["r²SCAN+rVV10 single point with band energies, 4 runs (4 atoms, 64 k-points): from 9 s (bands at 48 k-points) to 29 s (bands at 152 k-points) on 4 vCPUs (Intel Xeon), summing to 84 s.", "r²SCAN+rVV10 single point with band energies, 2 runs (4 atoms, 64 k-points, bands at 320 k-points): 13 to 14 s each on 16 vCPUs (Intel Xeon).", "BoltzTraP2, band interpolation and Boltzmann transport (4 atoms, 3 bands, 611 irreducible k-points): 20 s on 4 vCPUs (AMD EPYC).", "Together these used 14 vCPU-minutes."]}}